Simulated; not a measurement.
{"formula": "Y2C", "space_group": "P6_3/mmc", "property": "orbital make-up of the electronic states", "method": {"name": "r²SCAN, with Löwdin's projections of the states", "program": "our DFT code", "known_error": "In our tests on 61 crystals, our DFT code and VASP agreed within 0.05 eV on a centre and 1 point on a share nine times in ten, but another choice of orbitals often changes a share by 10 to 60% of itself, and typically moves a centre by 0.1 eV, or by 0.3 for an early metal's d and 0.7 for a metal's p."}, "notes": ["Our DFT code projects the states on free atoms' orbitals, made orthogonal by Löwdin's method, and our own script averages over energy, so counts and shares are approximate.", "A shell's centre is the mean energy of the middle 80% of its filled states, over all its element's atoms, and its marks are the means around their 10% and 90% points. Its count includes its share of the bonds, so a formally empty shell has one too.", "Energies are from the Fermi level, and states are counted down to −17 eV. A shell may have gaps between its marks, so its centre is a mean and needn't be a level. Weight in a distant band can pull a mark far out, and the centre too.", "Densities of states are of both spins, and are converged to about 5%, except beside narrow peaks and in dips. Those at the Fermi level are averaged over about 0.1 eV, so beside a steep edge they take in its tail.", "The rest of the states lies in shells that aren't named, such as most elements' outer s, or in no orbital, as between the atoms. Most metals' empty p shells aren't projected on, so their neighbours' counts and shares take in part of that weight.", "The d shell of Y is wide enough to take in part of the neighbours' states, so its weight in the filled states and at the Fermi level can be too high."], "caution": "The crystal's structure or ground state is in some doubt; see the notes after the results.", "structure": {"cell": {"a": 3.593, "c": 12.533}, "sites": [["Y", "4f", "1/3", "2/3", 0.1072], ["C", "2a", 0, 0, 0]], "relaxed_in": "r²SCAN", "starting_structure": "a calculated one from the Alexandria database"}, "values": {"filled_shells": {"Y 4d": {"electrons_per_atom": 1.9, "centre_eV": null, "lower_mark_eV": null, "upper_mark_eV": -0.3}, "C 2p": {"electrons_per_atom": 3.4, "centre_eV": -2.03, "lower_mark_eV": -3.1, "upper_mark_eV": -1.3}}, "states_at_the_fermi_level_per_eV_per_atom": 0.41, "mean_states_per_eV_per_atom_in_ranges_from_the_fermi_level": {"−1.5 to 0 eV": 0.54, "−0.3 to 0 eV": 0.46, "0 to 0.3 eV": 0.44, "0 to 1.5 eV": 0.48}, "shares_at_the_fermi_level_percent": {"Y 4d": 85, "C 2p": 5, "the rest": 10}, "states_at_the_fermi_level_per_eV_per_atom_of_its_element": {"Y 4d": 0.52, "C 2p": 0.064}}, "ground_state": {"method": "r²SCAN", "program": "our DFT code", "energy_above_hull_meV_per_atom": 34, "magnetic_order": "ferromagnetic", "kind_of_order_is_decided_in_this_method": false}, "notes_on_the_results": {"notes": ["Part of Y 4d lies far down, among the s bands, which pull its lower mark down to −6.8 eV, and can pull its centre too, which comes out at −1.86 eV, so neither is given as a value.", "Within 1.5 eV of the Fermi level the density of states, per eV and atom and averaged over about 0.1 eV, is highest (1.73) at the lower end of that range. Within 1.5 eV of the Fermi level it is lowest (0.11) at −1.25 eV.", "The remaining notes are on the crystal's structure and ground state.", "The crystal lies 34 meV per atom above another structure of this formula, a measured one (COD 1531888) in space group R-3m.", "DFT often gives a metal weak moments that the real one lacks, so this one's may not be real."]}, "run_times": {"this_property": ["Our DFT code, r²SCAN single point with density of states (6 atoms, 363 k-points, 2,646-point k-mesh for the density of states, spin-polarised): 16 s on 16 vCPUs (AMD EPYC)."]}}